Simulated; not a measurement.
{"formula": "In2SnO5", "space_group": "Cmcm", "property": "point defect", "of": {"defect": "O vacancy", "site": ["O", "8f", 0, 0.0503, 0.1158]}, "method": {"name": "DD-RSH-CAM supercell at one k-point, with the atoms held where r²SCAN left them after a search in PBEsol, and corrected for its size", "program": "VASP 6.6.1, with our DFT code for the band gap and the permittivities, and pydefect 0.10.1 for the correction", "known_error": "Seven anion vacancies' levels were 0.2 eV from measured ones on average."}, "notes": ["Charges from +2 to 0 were calculated, in a supercell of 80 atoms whose images lie 10.5 Å apart. There, at one mean-value k-point, away from Γ, VASP relaxed nine defect structures with PBEsol, and then, with r²SCAN, the best at each charge that the defect held. A relaxation stops, often at its first step in the second functional, once it is predicted to gain under 4 meV more in the first or 8 meV in the second, and that gain is counted. One that runs out of steps may have up to 50 meV left. The size correction (after Kumagai and Oba) uses a static permittivity of 8.4 to 12.8 by axis. Of three sites it is on the one that is lowest at a charge of +2, by 0.22 and 0.33 eV in PBEsol. Its other charges were started only there, and on another site its levels may differ.", "In our tests on nine oxides of Zn, Cd or main-group metals, DD-RSH-CAM's gap was always wider than the measured one, by 0.7 eV on average. So this gap may be too wide, and levels may lie nearer one edge or both than is given.", "The remaining notes are on the crystal's structure and ground state.", "The gap of an oxide of Zn, Cd, In or tetravalent Sn in r²SCAN is often half the real one."], "caution": "Some of these results are doubtful; see the notes after them.", "structure": {"cell": {"a": 4.019, "b": 10.726, "c": 10.5}, "sites": [["Sn", "4c", 0, 0.182, 0.25], ["In", "8f", 0, 0.1379, 0.5668], ["O", "4c", 0, 0.7451, 0.25], ["O", "8f", 0, 0.0503, 0.1158], ["O", "8f", 0, 0.2995, 0.0866]], "relaxed_in": "r²SCAN", "starting_structure": "a guess, made by putting other elements into a known structure and scaling its cell"}, "values": {"host_band_gap_eV": 4.25, "stable_charges": null, "transition_levels": [{"charges": "+2/0", "above_valence_band_eV": null, "below_conduction_band_eV": null}]}, "ground_state": {"method": "r²SCAN", "program": "our DFT code", "energy_above_hull_meV_per_atom": 58, "magnetic_order": "none"}, "notes_on_the_results": {"notes": ["VASP then ran DD-RSH-CAM on two of the defect's structures and on the perfect cell, with the atoms held. Those are the states that were stable in r²SCAN or might become so, and the hybrid hasn't tested any other charge. The valence-band top is the perfect cell's highest level, moved by r²SCAN's step from its k-point to the true top, and the gap of 4.2 eV is DD-RSH-CAM's by our DFT code. These values leave out spin–orbit coupling, which hardly changes the ground state's gap. DD-RSH-CAM's share of exact exchange falls from 100% at short range to 26% at long range, which is the inverse of the crystal's electronic permittivity, and is half way between at 0.4 Å.", "As the Fermi level rises through the gap, the defect's charge seems to go from +2 to 0. (+2/0) isn't settled: at a charge of +1, the search for a trapped electron found only one that has at most a quarter of its orbital on any one atom, and whose depth this method can't give. Such a carrier can still be a small polaron that one atom shares with its neighbours. By r²SCAN or r²SCAN+rVV10, with the self-interaction taken out, most that we examined had over two thirds of their orbital on seven atoms. Whatever that state's energy, the charges +2 and 0 cross 3.50 eV above the valence-band top and 0.75 eV below the conduction-band bottom. The charge of 0 may not be stable at all, since the state at a charge of +1 may lie lower. No negative state was found to be stable in the gap.", "Counting from the valence-band top, the study from r²SCAN's energies, in HSE06's gap of 2.9 eV, has (+2/0) unsettled at 2.29 eV. Not all of that study's levels are settled.", "At a charge of +2, its nearest Sn (at first 1.99 Å away) moves about 0.25 Å outwards, and its 2 nearest In (at first 2.08 to 2.14 Å away) move about 0.25 Å outwards. At a charge of 0, its nearest Sn (at first 1.99 Å away) moves about 0.2 Å inwards, and its 2 nearest In (at first 2.08 to 2.14 Å away) move by up to 0.1 Å outwards and 0.3 Å inwards.", "No run was made at a negative charge, since the search stops where PBEsol shows no level of the defect's own for more electrons, so such a state isn't ruled out."]}, "run_times": {"this_property": ["Our DFT code, r²SCAN DFPT permittivity and Born charges with their ground state (16 atoms, 80 k-points, further k-points of its own for the field's response): 47 s on 16 vCPUs (AMD EPYC).", "Our DFT code, RPA@r²SCAN dielectric matrix at one q-point with its ground state (16 atoms, 3 k-points, 944 empty bands, 150 eV screening cutoff): 15 s on 16 vCPUs (AMD EPYC).", "Our DFT code, DD-RSH-CAM single point (16 atoms, 81 k-points): 79 s on 16 vCPUs (AMD EPYC).", "Our DFT code, DD-RSH-CAM's screened stand-in single point with band energies (16 atoms, 81 k-points, bands at 3 k-points): 2.1 min on 16 vCPUs (AMD EPYC).", "Our DFT code, r²SCAN single point (16 atoms, 48 k-points): 8 s on 4 vCPUs (AMD EPYC).", "Our DFT code, HSE06 single point with band energies (16 atoms, 81 k-points, bands at 3 k-points): 2.0 min on 16 vCPUs (AMD EPYC).", "Our DFT code, r²SCAN single point with band energies (16 atoms, 96 k-points, bands at 4 k-points): 9 s on 4 vCPUs (AMD EPYC).", "Our DFT code, r²SCAN DFPT Γ-point phonons, permittivity and Born charges with their ground state (16 atoms, 80 k-points, further k-points of its own for the field's response): 72 s on 16 vCPUs (AMD EPYC).", "pydefect, finite-size charge corrections, 14 runs: 2 to 7 s each on 4 vCPUs, summing to 44 s.", "Its runs, timed or not, include those on the perfect crystal, and the semilocal search for the defect's structures."]}}